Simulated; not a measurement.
{"formula": "HfCuIn2", "space_group": "P4/mmm", "property": "relaxed structure and formation energy", "method": {"name": "r²SCAN", "program": "dft", "known_error": "On alloys and other crystals with few anions or none in our tests, it missed measured formation enthalpies by 0.05 eV per atom and volumes by 1.5% on average. Its competing phases and elements may have used any of our builds. Put on one zero, their energies agreed within 0.13 meV per atom in nine of ten, but about one magnetic run in fifty ended in another state."}, "notes": ["A learned potential took the relaxation's first steps, and DFT finished it. No distortion of lower symmetry was looked for, except any that an order of spins or orbitals brings, so the crystal may be unstable against one.", "The values with spin–orbit coupling rest on a further run, with no atom moved. All the others leave it out.", "The hull is built from a list of measured and predicted phases of these elements, in the same method. Most of those were relaxed by a learned potential and then loosely by DFT, which in a few left the potential's cell as it was.", "In our tests the cohesive energies of 22 transition metals missed by 0.4 eV per atom on average, and a compound carries its elements' errors in proportion.", "The states at the Fermi level are averaged over about 0.1 eV.", "The formation energy is relative to hcp Hf, fcc Cu and tetragonal In.", "Our list of phases has no other structure of this formula, so none was compared."], "structure": {"cell": {"a": 4.267, "c": 4.184}, "sites": [["Hf", "1a", 0, 0, 0], ["Cu", "1c", 0.5, 0.5, 0], ["In", "2e", 0, 0.5, 0.5]], "relaxed_in": "r²SCAN", "before_relaxation": {"source": "a calculated one from the Alexandria database", "space_group": "P4/mmm", "cell": {"a": 4.302, "c": 4.225}, "sites": [["Hf", "1a", 0, 0, 0], ["Cu", "1c", 0.5, 0.5, 0], ["In", "2e", 0, 0.5, 0.5]]}}, "values": {"formation_energy_eV_per_atom": -0.157, "energy_above_hull_meV_per_atom": 65, "cohesive_energy_eV_per_atom": 3.92, "band_gap_eV": 0.0, "states_at_fermi_level_per_eV_per_atom": 0.31, "unenhanced_sommerfeld_coefficient_mJ_per_K2_per_mol_of_atoms": 0.74, "density_g_per_cm3": 10.28, "volume_Å3_per_atom": 19.04, "magnetic_order": "none", "formation_energy_with_spin_orbit_eV_per_atom": -0.158, "band_gap_with_spin_orbit_eV": 0.0, "states_at_fermi_level_with_spin_orbit_per_eV_per_atom": 0.32, "dimensions_of_bonding": 3, "is_polar": false, "nearest_neighbours_Å": {"Cu–In": 2.99, "Hf–In": 2.99}, "neighbours": {"Hf": "8 In at 2.99 Å and 4 Cu at 3.02 Å [cuboctahedron]", "Cu": "8 In at 2.99 Å and 4 Hf at 3.02 Å [cuboctahedron]", "In": "4 Hf at 2.99 Å, 4 Cu at 2.99 Å and 4 In at 3.02 Å [cuboctahedron]"}, "lowest_mixture_of_other_formulas": [{"formula": "Hf2In5", "space_group": "P4/mbm", "share_of_atoms": 0.477, "formation_energy_eV_per_atom": -0.251, "structure_is_from": "the Materials Project"}, {"formula": "Cu2HfIn", "space_group": "Fm-3m", "share_of_atoms": 0.455, "formation_energy_eV_per_atom": -0.212, "structure_is_from": "the Materials Project"}, {"formula": "CuIn2", "space_group": "Fm-3m", "share_of_atoms": 0.068, "formation_energy_eV_per_atom": -0.078, "structure_is_by_analogy": true}], "energy_above_that_mixture_meV_per_atom": 65}, "notes_on_the_results": {"notes": ["No lower state came from starting with parallel or opposed spins."]}, "run_times": {"relaxation_and_ground_state": ["The learned potential PET-MAD, first guess at the structure, which DFT may not use (4 atoms): 12 s on 4 vCPUs (AMD EPYC).", "r²SCAN single point, 10 runs: from 5 s (4 atoms, 384 k-points, light settings) to 17 s (8 atoms, 192 k-points, spin-polarised, light settings) on 4 vCPUs (AMD EPYC), summing to 1.9 min.", "r²SCAN relaxation (4 atoms, 490 k-points, 5 steps): 10 s on 4 vCPUs (AMD EPYC).", "r²SCAN relaxation (4 atoms, 2,662 k-points, 4 steps): 10 s on 16 vCPUs (AMD EPYC).", "r²SCAN single point with band energies (4 atoms, 588 k-points, bands at 270 k-points): 11 s on 4 vCPUs (AMD EPYC).", "r²SCAN single point with density of states (4 atoms, 2,000 k-points): 26 s on 4 vCPUs (AMD EPYC).", "r²SCAN+SOC single point with density of states (4 atoms, 2,000 k-points): 20 s on 16 vCPUs (AMD EPYC).", "Together these used 19 vCPU-minutes."]}}